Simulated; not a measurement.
{"formula": "V2Se9", "space_group": "C2/c", "property": "surface energy and band edges", "of": {"face": "(0 1 0)", "termination": "3 Se, with 2 Se at 0.81 Å beneath it as cut"}, "method": {"name": "r²SCAN+rVV10 on a slab, with HSE06 for the band edges that are marked so", "program": "dft", "known_error": "Magnets with a gap are untested, and on ten faces of other crystals ionisation energies were on average 0.8 eV too low in r²SCAN and 0.4 eV off in HSE06, and up to 1.7 and 1.1 too low."}, "notes": ["The slab was started in the crystal's magnetic order, and no other was tried at the face.", "Layers, chains or molecules can stay where the learned potential left them, with forces under the limit, so the outer atoms' moves are unsure.", "The moments are sizes, for each element's outermost atoms, however deep those lie. Each is within a sphere whose radius is about 0.4 of its atom's shortest bond, so a change in that bond at the face changes the value by that alone.", "The cut breaks no bond between nearest neighbours.", "The slab's atoms weren't shaken in DFT, so any distortion that orders the orbitals at the face may have been missed. In our tests with a U on six faces whose ions have a choice of orbitals, shaking lowered two surface energies, by 12 and 23%.", "The slab is bare and stoichiometric. A learned potential (PET-OMat) chose its cut and starting positions, from which r²SCAN+rVV10 relaxed it, with its middle held. A reconstruction may have been missed.", "The remaining notes are on the crystal's structure and ground state.", "Without a U, the gap in r²SCAN+rVV10 of a compound with moments on an open d shell can be several times too narrow.", "r²SCAN+rVV10 can choose the wrong magnetic order, or give one to a crystal that really has none."], "values": {"surface_energy_J_per_m2": 0.16, "ionisation_energy_eV": 5.18, "electron_affinity_eV": 4.29, "ionisation_energy_hse06_eV": 5.62, "electron_affinity_hse06_eV": 3.99, "gap_at_face_eV": 0.89, "tensile_surface_stress_averaged_over_directions_N_per_m": 0.0, "outer_atoms_move_out_from_slab_middle_A": {"Se": 0.01}, "moment_within_spheres_of_topmost_atoms_μB": {"V": 1.04}, "their_moment_within_spheres_in_the_crystal_μB": {"V": 1.03}}, "structure": {"cell": {"a": 10.705, "b": 12.461, "c": 8.145, "beta": 94.73}, "sites": [["V", "8f", 0.1261, 0.2328, 0.4117], ["Se", "4e", 0, 0.0852, 0.25], ["Se", "8f", 0.0599, 0.1512, 0.9608], ["Se", "8f", 0.1011, 0.3108, 0.1093], ["Se", "8f", 0.1658, 0.341, 0.6761], ["Se", "8f", 0.2396, 0.4139, 0.4441]], "relaxed_in": "r²SCAN+rVV10", "starting_structure": "a calculated one from the Materials Project", "slab": {"atoms": 88, "thickness_A": 24.9, "surface_cell": {"a": 8.15, "b": 10.71, "gamma": 94.7}}}, "ground_state": {"method": "r²SCAN+rVV10", "program": "dft", "energy_above_hull_meV_per_atom": 0, "magnetic_order": "antiferromagnetic"}, "run_times": {"this_property": ["The learned potential PET-OMat, first guess at the structure, which DFT may not use (44 atoms): 27 s on 4 vCPUs (AMD EPYC).", "The learned potential PET-OMat, screening and relaxations of candidate slabs, 3 runs: from 10 s (at most 129 atoms) to 2.8 min (at most 96 atoms, 5 faces) on 16 vCPUs (Intel Xeon), summing to 5.2 min.", "r²SCAN+rVV10 relaxation in a fixed cell, 2 runs (9 k-points, spin-polarised, cell with vacuum): 14 min (44 atoms, 4 steps) and 62 min (88 atoms, 2 steps) on 16 vCPUs (AMD EPYC).", "r²SCAN+rVV10 relaxation in a fixed cell, 2 runs (4 k-points, spin-polarised, cell with vacuum): 79 min (88 atoms, 10 steps) and 4.2 h (132 atoms, 7 steps) on 32 vCPUs.", "r²SCAN+rVV10 single point, 4 runs (44 atoms, spin-polarised): from 3.2 min (4 k-points, cell with vacuum) to 9.5 min (36 k-points) on 16 vCPUs (AMD EPYC), summing to 22 min.", "r²SCAN+rVV10 single point, 3 runs (spin-polarised, cell with vacuum): from 11 min (88 atoms, 6 k-points) to 63 min (132 atoms, 6 k-points) on 32 vCPUs, summing to 86 min.", "r²SCAN+rVV10 single point with band energies, 2 runs (spin-polarised, cell with vacuum): 23 min (88 atoms, 12 k-points, bands at 17 k-points) and 2.6 h (132 atoms, 6 k-points, bands at 14 k-points) on 32 vCPUs (AMD EPYC).", "r²SCAN+rVV10 single point with band energies, 2 runs (44 atoms, bands at 1 k-point, spin-polarised): 1.9 min (8 k-points) and 4.3 min (24 k-points) on 16 vCPUs (AMD EPYC).", "HSE06 single point with band energies (44 atoms, 4 k-points, bands at 3 k-points, spin-polarised): 13 min on 32 vCPUs (AMD EPYC).", "HSE06 single point (44 atoms, 4 k-points, spin-polarised, cell with vacuum): 71 min on 32 vCPUs (AMD EPYC).", "Together these used 391 vCPU-hours.", "These runs were for 2 cuts of its faces together."]}}